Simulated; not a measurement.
{"formula": "TaNi4Pd", "space_group": "F-43m", "property": "relaxed structure and formation energy", "method": {"name": "r²SCAN", "program": "dft", "known_error": "On magnetic metals in our tests, it missed measured formation enthalpies by 0.08 eV per atom and volumes by 2% on average. Its competing phases and elements may have used any of our builds. Put on one zero, their energies agreed within 0.13 meV per atom in nine of ten, but about one magnetic run in fifty ended in another state."}, "notes": ["A learned potential took the relaxation's first steps, and DFT finished it. No distortion of lower symmetry was looked for, except any that an order of spins or orbitals brings, so the crystal may be unstable against one.", "The values with spin–orbit coupling rest on a further run, with no atom moved and the spins started along c. All the others leave it out.", "The hull is built from a list of measured and predicted phases of these elements, in the same method. Most of those were relaxed by a learned potential and then loosely by DFT, which in a few left the potential's cell as it was.", "In our tests the cohesive energies of 22 transition metals missed by 0.4 eV per atom on average, and a compound carries its elements' errors in proportion.", "The states at the Fermi level are averaged over about 0.1 eV.", "The formation energy is relative to bcc Ta, ferromagnetic fcc Ni and fcc Pd (ferromagnetic in r²SCAN, unlike the real metal; the moments lower that metal by about 10 meV per Pd atom).", "Our list of phases has no other structure of this formula, so none was compared."], "caution": "Some of these results are doubtful; see the notes after them.", "values": {"formation_energy_eV_per_atom": -0.306, "energy_above_hull_meV_per_atom": 0, "cohesive_energy_eV_per_atom": 5.42, "band_gap_eV": 0.0, "states_at_fermi_level_per_eV_per_atom": 0.52, "unenhanced_sommerfeld_coefficient_mJ_per_K2_per_mol_of_atoms": 1.23, "density_g_per_cm3": 11.98, "volume_Å3_per_atom": 12.07, "magnetic_order": "ferromagnetic", "kind_of_order_is_decided_in_this_method": false, "net_moment_μB_per_formula_unit": 0.7, "formation_energy_with_spin_orbit_eV_per_atom": -0.305, "band_gap_with_spin_orbit_eV": 0.0, "states_at_fermi_level_with_spin_orbit_per_eV_per_atom": 0.54, "dimensions_of_bonding": 3, "is_polar": false, "nearest_neighbours_Å": {"Ni–Ni": 2.33, "Ni–Pd": 2.74, "Ta–Ni": 2.74}, "neighbours": {"Ta": "12 Ni at 2.74 Å and 4 Pd at 2.86 Å", "Ni": "6 Ni (3 at 2.33 and 3 at 2.34 Å), 3 Pd at 2.74 Å and 3 Ta at 2.74 Å [icosahedron]", "Pd": "12 Ni at 2.74 Å and 4 Ta at 2.86 Å"}, "lowest_mixture_of_other_formulas": [{"formula": "TaNi3", "space_group": "I4/mmm", "share_of_atoms": 0.533, "formation_energy_eV_per_atom": -0.341, "structure_is_from": "the Materials Project"}, {"formula": "Ni", "share_of_atoms": 0.267}, {"formula": "TaPd5", "space_group": "Cmmm", "share_of_atoms": 0.2, "formation_energy_eV_per_atom": -0.4, "structure_is_from": "Alexandria"}], "energy_above_that_mixture_meV_per_atom": -44}, "structure": {"cell": {"a": 6.616}, "sites": [["Ta", "4a", 0, 0, 0], ["Ni", "16e", 0.6247, 0.6247, 0.6247], ["Pd", "4c", 0.25, 0.25, 0.25]], "relaxed_in": "r²SCAN", "before_relaxation": {"source": "a calculated one from the Alexandria database", "space_group": "F-43m", "cell": {"a": 6.686}, "sites": [["Ta", "4a", 0, 0, 0], ["Ni", "16e", 0.6248, 0.6248, 0.6248], ["Pd", "4c", 0.25, 0.25, 0.25]]}}, "notes_on_the_results": {"notes": ["The relaxed crystal is itself among the listed phases, one from Alexandria.", "The magnetic order is undecided, since the lowest states are too close to rank with confidence. DFT often gives a metal weak moments that the real one lacks, so this one's may not be real."]}, "run_times": {"relaxation_and_ground_state": ["The learned potential PET-OMat, first guess at the structure, which DFT may not use (6 atoms): 8 s on 4 vCPUs (Intel Xeon).", "r²SCAN single point (6 atoms, 5×5×5 k-mesh, spin-polarised): 9 s on 4 vCPUs (AMD EPYC).", "r²SCAN relaxation (6 atoms, 8×8×8 k-mesh, spin-polarised, 5 steps): 11 s on 4 vCPUs (AMD EPYC).", "r²SCAN single point, 9 runs: from 7 s (6 atoms, 9×9×9 k-mesh, light settings) to 58 s (12 atoms, 432 k-points, spin-polarised, light settings) on 4 vCPUs (AMD EPYC), summing to 3.7 min.", "r²SCAN single point, 2 runs (12 atoms, 432 k-points, spin-polarised, light settings): 16 to 19 s each on 16 vCPUs (AMD EPYC).", "r²SCAN single point with band energies (6 atoms, 11×11×11 k-mesh, bands at 108 k-points, spin-polarised): 29 s on 4 vCPUs (AMD EPYC).", "r²SCAN single point with density of states (6 atoms, 6×6×6 k-mesh, 12×12×12 k-mesh for the density of states, spin-polarised): 17 s on 4 vCPUs (AMD EPYC).", "r²SCAN+SOC single point with density of states (6 atoms, 6×6×6 k-mesh, 12×12×12 k-mesh for the density of states): 22 s on 16 vCPUs (AMD EPYC).", "Together these used 35 vCPU-minutes."]}}